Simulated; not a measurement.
{"formula": "Ce8CoS17", "space_group": "C2/m", "property": "altermagnetism and spin splitting", "method": {"name": "r²SCAN", "program": "dft", "known_error": "Its classing of a given order agreed with a second analysis for all 137 antiferromagnets in our tests, so it is as sure as the calculated order and structure."}, "notes": ["These values belong to the calculated collinear order, which may well not be the real one, and another order would have others.", "The remaining notes are on the crystal's structure and ground state.", "r²SCAN leaves the 4f electron of trivalent Ce at the Fermi level, which can make an insulator a metal. A partly filled 4f shell has several states in r²SCAN, and a calculation can end in one that is up to 0.1 eV per atom above the lowest.", "Beside the open 4f shell of trivalent Ce, Eu or Yb, the gap in r²SCAN usually opens at the 4f levels, and was 4 to 8 times too narrow in our tests on five oxides.", "r²SCAN can choose the wrong magnetic order, or give one to a crystal that really has none."], "caution": "The crystal's structure or ground state is in some doubt; see the notes after the results.", "structure": {"cell": {"a": 13.33, "b": 8.47, "c": 10.475, "beta": 100.82}, "sites": [["Ce", "4i", 0.205, 0, 0.4527], ["Ce", "4i", 0.3187, 0, 0.9751], ["Ce", "8j", 0.0593, 0.2447, 0.7061], ["Co", "2a", 0, 0, 0], ["S", "2c", 0, 0, 0.5], ["S", "4i", 0.0527, 0, 0.2175], ["S", "4i", 0.2089, 0, 0.7179], ["S", "4i", 0.3011, 0, 0.2426], ["S", "4i", 0.48, 0, 0.8284], ["S", "8j", 0.1267, 0.3037, 0.4668], ["S", "8j", 0.127, 0.1826, 0.9743]], "relaxed_in": "r²SCAN", "starting_structure": "a guess, made by putting other elements into another crystal's structure, and relaxing or resizing it with learned potentials"}, "values": {"is_altermagnet": false, "largest_spin_moment_within_a_sphere_μB": 0.57}, "ground_state": {"method": "r²SCAN", "program": "dft", "energy_above_hull_meV_per_atom": 45, "magnetic_order": "antiferromagnetic", "kind_of_order_is_decided_in_this_method": false}, "notes_on_the_results": {"notes": ["In the calculated order, spins are opposed in half of the Ce2–Ce2 pairs at 4.68 Å and in all at 4.76 Å. An element's sites are numbered as they come in the structure. The real crystal's pattern can be another.", "It isn't an altermagnet, since a translation takes one spin's atoms to the other's, which makes the two spins' bands the same at every k-point. None of the orders that were searched is one.", "The remaining notes are on the crystal's structure and ground state.", "The magnetic order is undecided, since the lowest states are too close to rank with confidence."]}}